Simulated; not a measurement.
{"formula": "Rb2Na4Co2O5", "space_group": "P4_2/mnm", "property": "band gap", "method": {"name": "HSE06, without phonons or spin–orbit coupling", "program": "dft", "known_error": "In our tests on 44 magnetic insulators of 3d metals, HSE06 missed the measured gap, mostly an edge of absorption, by 0.7 eV on average, and was usually too wide."}, "notes": ["Excitations within a partly filled d shell can absorb light far below this gap.", "The remaining notes are on the crystal's structure and ground state.", "r²SCAN+U can choose the wrong magnetic order, or give one to a crystal that really has none."], "structure": {"cell": {"a": 6.44, "c": 10.134}, "sites": [["Rb", "4f", 0.304, 0.304, 0], ["Na", "4d", 0, 0.5, 0.25], ["Na", "4e", 0, 0, 0.2234], ["Co", "4g", 0.2098, 0.7902, 0], ["O", "2a", 0, 0, 0], ["O", "8j", 0.2213, 0.2213, 0.3322]], "relaxed_in": "r²SCAN+U (U = 2.3 eV on Co)", "starting_structure": "a measured one from the Crystallography Open Database"}, "values": {"band_gap_eV": 3.22, "gap_type": "direct", "valence_top_at": "Γ", "conduction_bottom_at": "Γ", "least_direct_gap_eV": 3.22, "sizes_of_the_largest_moments_within_atomic_spheres_μB": {"Co": 2.37, "O": 0.16}}, "ground_state": {"method": "r²SCAN+U", "program": "dft", "energy_above_hull_meV_per_atom": 0, "band_gap_eV": 2.41, "magnetic_order": "antiferromagnetic"}, "run_times": {"this_property": ["HSE06 single point with band energies (26 atoms, 18 k-points, bands at 6 k-points, spin-polarised): 1.9 min on 16 vCPUs (AMD EPYC)."]}}